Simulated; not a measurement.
{"formula": "Cr3O4", "space_group": "I4_1/amd", "property": "band gap", "method": {"name": "HSE06, without phonons or spin–orbit coupling", "program": "dft", "known_error": "In our tests on 44 magnetic insulators of 3d metals, HSE06 missed the measured gap, mostly an edge of absorption, by 0.7 eV on average, and was usually too wide."}, "notes": ["HSE06's band edges were sought on its k-mesh, at points where the ground state's bands lie at or near their edges, and where its own levels pointed to a narrower gap. So a place that symmetry doesn't fix is usually taken from those bands, and is only rough.", "Excitations within a partly filled d shell can absorb light far below this gap.", "Coordinates of k are in the reciprocal axes of the conventional cell.", "The remaining notes are on the crystal's structure and ground state.", "r²SCAN+U can choose the wrong magnetic order, or give one to a crystal that really has none."], "caution": "The crystal's structure or ground state is in some doubt; see the notes after the results.", "structure": {"origin_choice": 2, "cell": {"a": 6.201, "c": 7.571}, "sites": [["Cr", "4a", 0, 0.75, 0.125], ["Cr", "8d", 0, 0, 0.5], ["O", "16h", 0, 0.0443, 0.2391]], "relaxed_in": "r²SCAN+U (U = 1 eV on Cr)", "starting_structure": "a calculated one from the Open Quantum Materials Database"}, "values": {"band_gap_eV": 2.75, "gap_type": "indirect", "valence_top_at": "near k = (0.1, 0, 0.38)", "conduction_bottom_at": "zone-boundary point k = (0, 0, 1)", "least_direct_gap_eV": 2.92, "least_direct_gap_at": "zone-boundary point k = (0, 0, 1)", "sizes_of_the_largest_moments_within_atomic_spheres_μB": {"Cr": 3.05}}, "ground_state": {"method": "r²SCAN+U", "program": "dft", "energy_above_hull_meV_per_atom": 81, "band_gap_eV": 1.42, "magnetic_order": "antiferromagnetic", "kind_of_order_is_decided_in_this_method": false}, "notes_on_the_results": {"notes": ["The remaining notes are on the crystal's structure and ground state.", "The lowest calculated mixture of competing phases rests on the fitted energy of Cr, with which that metal's compounds are usually off by 0.1 eV for each of its atoms, and seldom by over 0.3. Alloys and other metal-rich compounds of Cr are left out in r²SCAN+U, and one of them might lower the mixture.", "The magnetic order is undecided, since the states that were compared may fill their orbitals differently.", "In its magnetic order, a distortion shifts atoms by up to 0.03 Å, which is averaged out in the structure that is given."]}, "run_times": {"this_property": ["HSE06 single point with band energies (14 atoms, 75 k-points, bands at 7 k-points, spin-polarised): 51 s on 16 vCPUs (AMD EPYC)."]}}